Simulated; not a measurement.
{"formula": "ZnS", "space_group": "P6_3mc", "property": "point defect", "of": {"defect": "F on S's site", "site": ["S", "2b", "1/3", "2/3", 0.1752]}, "method": {"name": "DD-RSH-CAM supercell at one k-point, with the atoms held where r²SCAN left them after a search in PBEsol, and corrected for its size", "program": "VASP 6.6.1, with our DFT code for the band gap and the permittivities, and pydefect 0.10.1 for the correction", "known_error": "Seventeen donors' levels were 0.19 eV from measured ones on average, but the six deeper than 0.1 eV were 0.4 off and the worst 1.7."}, "notes": ["VASP then ran DD-RSH-CAM on four of the defect's structures and on the perfect cell, with the atoms held. Those are the states that were stable in r²SCAN or might become so, and the hybrid hasn't tested any other charge. The valence-band top is the perfect cell's highest level, moved by r²SCAN's step from its k-point to the true top, and the gap of 4.1 eV is DD-RSH-CAM's by our DFT code. DD-RSH-CAM's share of exact exchange falls from 100% at short range to 18% at long range, which is the inverse of the crystal's electronic permittivity, and is half way between at 0.4 Å.", "The exact exchange is cut off at 9.4 Å, the radius of a sphere of the supercell's volume, but the nearest images lie only 11.4 Å apart. A bond's or an ion's electrons spread over an Å or two, so they partly exchange with their own copies, which lowers the valence band, and can put a level in DD-RSH-CAM too high in the gap by perhaps 0.2 eV.", "The remaining notes are on the crystal's structure and ground state.", "The gap in r²SCAN is typically 20 to 30% too narrow, by our tests."], "caution": "Some of these results are doubtful; see the notes after them.", "values": {"stable_charges": null, "transition_levels": null}, "structure": {"cell": {"a": 3.811, "c": 31.137}, "sites": [["Zn", "2a", 0, 0, 0], ["Zn", "2a", 0, 0, 0.2002], ["Zn", "2b", "1/3", "2/3", 0.1001], ["Zn", "2b", "1/3", "2/3", 0.4001], ["Zn", "2b", "1/3", "2/3", 0.8001], ["S", "2a", 0, 0, 0.0749], ["S", "2a", 0, 0, 0.2751], ["S", "2b", "1/3", "2/3", 0.1752], ["S", "2b", "1/3", "2/3", 0.475], ["S", "2b", "1/3", "2/3", 0.8751]], "relaxed_in": "r²SCAN", "starting_structure": "a measured one from the Crystallography Open Database"}, "ground_state": {"method": "r²SCAN", "program": "our DFT code", "energy_above_hull_meV_per_atom": 0, "magnetic_order": "none"}, "notes_on_the_results": {"notes": ["Charges from +1 to −1 were calculated, in a supercell of 180 atoms whose images lie 11.4 Å apart. There, at one mean-value k-point, away from Γ, VASP relaxed 15 defect structures with PBEsol, and then, with r²SCAN, the best at each charge that the defect held. A relaxation stops, often at its first step in the second functional, once it is predicted to gain under 4 meV more in the first or 8 meV in the second, and that gain is counted. One that runs out of steps may have up to 50 meV left. The size correction (after Kumagai and Oba) uses a static permittivity of 8.5 to 8.6 by axis. Of three sites it is on the one that is lowest at a charge of +1, by 0.00 and 0.02 eV in PBEsol. Its other charges were started only there, and on another site its levels may differ. Of the five sites that S has, only three were calculated.", "Its levels in DD-RSH-CAM aren't settled, since the exact exchange reaches too far for a supercell of this shape.", "Counting from the valence-band top, the study from r²SCAN's energies, in HSE06's gap of 3.4 eV, has (+1/−1) at 2.59 eV. That puts (+1/−1) 0.79 eV below HSE06's conduction-band bottom.", "These further numbers aren't settled. By DD-RSH-CAM's own states, at +1, 0 and −1, (+1/−1) lies 0.93 eV below the conduction-band bottom, and the metastable (+1/0) lies 0.78 eV below the conduction-band bottom.", "Another form of this crystal is 1 meV per atom lower, so this one may be unstable to a distortion that this supercell can't hold."]}, "run_times": {"this_property": ["Our DFT code, r²SCAN DFPT permittivity and Born charges with their ground state (20 atoms, 49 k-points, further k-points of its own for the field's response): 33 s on 16 vCPUs (AMD EPYC).", "Our DFT code, RPA@r²SCAN dielectric matrix at one q-point with its ground state (20 atoms, 4 k-points, 1,633 empty bands, 150 eV screening cutoff): 81 s on 16 vCPUs (Intel Xeon).", "Our DFT code, DD-RSH-CAM single point (20 atoms, 36 k-points): 80 s on 16 vCPUs (AMD EPYC).", "Our DFT code, r²SCAN single point (20 atoms, 36 k-points): 9 s on 4 vCPUs (AMD EPYC).", "Our DFT code, HSE06 single point (20 atoms, 36 k-points): 36 s on 16 vCPUs (AMD EPYC).", "Our DFT code, r²SCAN single point with band energies (20 atoms, 64 k-points, bands at 4 k-points): 15 s on 4 vCPUs (AMD EPYC).", "Our DFT code, r²SCAN DFPT Γ-point phonons, permittivity and Born charges with their ground state (20 atoms, 49 k-points, further k-points of its own for the field's response): 92 s on 16 vCPUs (AMD EPYC).", "pydefect, finite-size charge corrections, 24 runs: 3 to 8 s each on 4 vCPUs, summing to 1.7 min.", "Its runs, timed or not, include those on the perfect crystal, and the semilocal search for the defect's structures."]}}